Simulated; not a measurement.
{"formula": "SrRuO3", "space_group": "C222_1", "property": "vacancy", "of": {"defect": "Sr vacancy", "site": ["Sr", "4a", 0.0328, 0, 0], "charge": 0}, "method": {"name": "r²SCAN supercell, relaxed in a fixed cell", "program": "dft", "known_error": "In 25 pure metals the vacancy's energy was 0.3 eV from the measured one on average and up to 1.1 eV off; no alloy or metallic compound was checked, and of magnetic compounds only two oxides, whose O vacancies were 0.3 and 0.9 eV too high."}, "notes": ["It is in an antiferromagnetic supercell of 60 atoms that repeats every 9.4 Å.", "In the compound the chemical potential of Sr is at most its element's, and wherever it is lower, the vacancy costs less by as much.", "An element's sites are numbered in the order in which the structure lists them.", "The remaining notes are on the crystal's structure and ground state.", "Without a U, r²SCAN can turn an insulating oxide or halide with moments into a metal.", "r²SCAN can give a metal moments that are too large, or that the real one lacks, and can choose the wrong order."], "caution": "The crystal's structure or ground state is in some doubt; see the notes after the results.", "structure": {"cell": {"a": 5.597, "b": 9.635, "c": 9.388}, "sites": [["Sr", "4a", 0.0328, 0, 0], ["Sr", "4b", 0, 0.3454, 0.25], ["Ru", "8c", 0.0365, 0.3309, 0.8828], ["O", "4a", 0.5765, 0, 0], ["O", "4b", 0, 0.8308, 0.25], ["O", "8c", 0.1731, 0.2492, 0.4723], ["O", "8c", 0.2368, 0.4104, 0.7231]], "relaxed_in": "r²SCAN", "starting_structure": "a calculated one from the Open Quantum Materials Database"}, "values": {"formation_energy_with_its_atom_put_in_its_element_eV": 6.14, "the_same_with_no_atom_moved_eV": 6.83, "element_as": "fcc Sr (space group Fm-3m, ferromagnetic in r²SCAN, unlike the real metal; the moments lower that metal by about 8 meV per Sr atom)", "change_of_net_moment_muB": 0.7}, "ground_state": {"method": "r²SCAN", "program": "dft", "energy_above_hull_meV_per_atom": 27, "magnetic_order": "antiferromagnetic"}, "notes_on_the_results": {"notes": ["Of the sites that DFT relaxed, the cheapest is Sr1.", "Relaxing moves the nearest atoms: 10 O by between 0.01 Å inwards and 0.12 Å outwards.", "A learned potential (PET-OMat) gave DFT its first guesses, and found no other low minimum by pushing the atoms around this vacancy. Also relaxed: Sr2, 0.03 eV higher (its largest move is Sr's 0.20 Å).", "The remaining notes are on the crystal's structure and ground state.", "The crystal lies 27 meV per atom above another structure of this formula, one from the Materials Project in space group Pnma.", "The ground state leaves out spin–orbit coupling, which is strong on Ru, and can change or remove the moments, and with them the order and any gap."]}, "run_times": {"this_property": ["The learned potential PET-OMat, relaxations of a supercell with a vacancy (59 atoms, 2 defect positions): 2.1 min on 16 vCPUs (AMD EPYC).", "r²SCAN relaxation in a fixed cell, 3 runs (3×3×3 k-mesh, spin-polarised): from 1.7 min (60 atoms, 5 steps) to 2.6 min (59 atoms, 6 steps) on 16 vCPUs (AMD EPYC), summing to 6.3 min.", "r²SCAN single point, 5 runs (spin-polarised): from 17 s (20 atoms, 81 k-points) to 5.8 min (59 atoms, 200 k-points) on 16 vCPUs (AMD EPYC), summing to 11 min.", "r²SCAN single point (59 atoms, 200 k-points, spin-polarised): 5.8 min on 32 vCPUs (AMD EPYC).", "Together these used 8.3 vCPU-hours.", "Its runs, timed or not, include those on the perfect crystal, but not any shared ones behind its element's energy."]}}